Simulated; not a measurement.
{"film": "amorphous In–Ga–Zn oxide (In:Ga:Zn = 1:1:4)", "defect": "an added H₂ molecule", "series": "H₂ molecules in amorphous In–Ga–Zn oxide (In:Ga:Zn = 1:1:4), from site to site", "method": "Plane-wave PAW DFT in our DFT code, at the one k-point (¼, ¼, ¼) and at the film's own fixed lattice. r²SCAN found the structures, with the middle of a smooth cutoff at 330 eV in the searches and then at 540 eV. HSE06, DD-PBE0 and HISS are single points at those structures, at 510 eV. DD-PBE0 has 1/ε∞ = 0.272 of exact exchange, by the film's calculated ε∞, and HISS is a double range-separated hybrid. An even number of electrons was relaxed without spin, and then tested for a lower magnetic state in r²SCAN, but in the hybrids only at saddles with a narrow gap. \"HSE06, relaxed\" is no single point, but has each structure converged again in HSE06. At each charge DFT relaxed starting structures about the site, and for a full shell that stayed there a learned potential proposed more. The lowest form at the site was taken, which needn't be the lowest in the cell. Where hops were searched, it then settled, step by step, into any lower minimum that it reaches with its electrons kept, either over less than 0.2 eV or, if that minimum is no hop away, by a way no higher than its lowest hop. Values are for the settled form unless they say otherwise. Only intact H₂ was searched, and a split pair may lie lower. Its turning is treated as a harmonic vibration, which is crude in a wide void. A formation energy has the Fermi level at the conduction edge, counts O from ½O₂ and H from ½H₂ at rest, and has Kumagai and Oba's correction for a charge's images. A level (q/q′) is the Fermi level at which those charges tie. Levels are counted from the same method's conduction edge in the perfect cell, with its atoms at rest, so a negative one is in the gap and a positive one in the band. That edge is at Γ, from a 2×2×2 mesh. Electrons that spread over more than a quarter of the atoms are the band's, and give no value. Atoms' shares and charges, lengths and harmonic wavenumbers are r²SCAN's. A free energy adds the ideal gas and three modes for each atom that comes or goes, and no other change in the film's vibrations or edges. To see whether the glass itself had relaxed, each full shell's form was undone, with any missing O put back in the best of up to 25 holes. A form one hop away wasn't, and may include such a gain. It's the end of one of the lowest few hops, and others may end lower. In, Ga and Zn count as bonded to O within 2.65, 2.35 and 2.5 Å, and to H within 2.45, 2.2 and 2.25. A bond to O is broken or made if it passes that by 0.15 Å on both sides. Coordinates are in Å from the O, the vacant site, the H or the middle of two H.", "film's_making": "The film is modelled by 6 cubic, periodic and stoichiometric cells of 156 atoms, with no surface and no hydrogen of their own. A learned potential cooled each from a melt, at 10 K/ps from 1,900 to 700 K, at no pressure. 2 more of this film's cells were dropped for beginning to crystallise. r²SCAN relaxed the cells to zero pressure, though a cube keeps a shear stress of about 1 GPa, and aged them: it put a vacancy (neutral, and +2) or a proton at each O, or a hydride beside each metal atom, relaxed, undid that and relaxed again, and kept any form that was over 0.04 eV lower with no O–O or metal–metal bond. A wider search can still find lower ones. A sputtered or ALD film isn't made so, and its structure may differ.", "known_errors": "At 34 sites r²SCAN's search was repeated with twice the effort and another seed. Of their 60 forms, 49 kept their energy within 0.05 eV. Seven came out lower, by up to 0.4 eV (about 30% of r²SCAN's gap), and four higher, by up to 0.75. Forms in five compositions were relaxed again in cells eight times as large, in r²SCAN at the lower cutoff and with no new search. Some bare vacancies then gave their electrons to the band, and fell by 0.4 to 1.5 eV (30% of r²SCAN's gap or more), so the small cell can hold forms that a film wouldn't. They were all three neutral ones whose filled level lay within 0.3 eV of the conduction edge, three of 13 from there to 0.7, and seven of nine at +1 within 0.6, but none of 13 deeper forms. With electrons kept at the defect, 39 levels moved by 0.05 eV (root mean square; 4% of that gap), and 81 formation energies by 0.06, but 20 others, in which more than five atoms move over 0.5 Å, by 0.18 (15%). At the same structures, 16 r²SCAN levels differed in VASP by 0.04 eV, and 40 formation energies by 0.07 (root mean squares; 3 and 5% of the gap). From each method's conduction edge, 29 levels lay on average 0.57 eV higher in r²SCAN than in the RPA with G₀W₀'s edge, and 0.40 higher in HSE06 (19 and 14% of G₀W₀'s gap). DD-PBE0's and HISS's differed from the RPA's by 2 and 5% of it (root mean squares), though their gaps are 17% wider.", "lab_check": "We found no measured energy of H₂ in such a film, so that is unchecked. In crystalline ZnO, r²SCAN's harmonic H–H stretch was 1.4% under the one that measured lines imply.", "cell": {"atoms": "In12 Ga12 Zn48 O84", "side_Å": 12.51, "film's_density_g/cm³": 5.7}, "site": "cell 6, site 115, an O that was chosen beside its cell's widest void", "cell's_gap_eV": {"r²SCAN": 1.17, "HSE06": 2.35, "DD-PBE0": 3.26, "HISS": 3.24, "HSE06, relaxed": 2.42}, "charges": [{"charge": "0", "starting_structures": "33, of which 2 went to another place or bonding", "hydrogen_is": "H₂", "hydrogen": [{"nearest_O_Å": 2.516, "other_H_Å": 0.751, "Bader_charge_e": -0.09}, {"nearest_O_Å": 2.046, "other_H_Å": 0.751, "Bader_charge_e": 0.06}], "from_the_chosen_site_Å": 2.2, "film's_change": {"furthest_move": "O by 0.21 Å"}, "atoms_within_3.5_Å_xyz": "H -0.08 0.11 0.35; H 0.08 -0.11 -0.35; O 0.40 -1.03 -2.15; O 0.65 2.64 -0.58; Zn 1.29 -2.27 -1.00; Ga -1.36 0.15 2.49; O -0.27 1.62 2.36; Zn -0.93 2.14 -1.69; O -0.66 -1.55 2.37; In 1.64 1.90 1.53; O -2.13 0.43 -2.00; O 2.22 -0.19 1.96; Ga 1.17 -1.71 2.32; O -2.80 0.11 1.37; Ga -1.36 -1.07 -2.72; Zn -3.21 0.09 -0.47; O 1.84 -2.77 0.96; Zn 2.18 2.04 -1.81", "H's_wavenumbers_cm⁻¹": [4213, 539, 517, 462, 316, 202], "formation_energy_eV": {"r²SCAN": 0.16, "HSE06": 0.28, "DD-PBE0": 0.27, "HISS": 0.23, "HSE06, relaxed": 0.29}, "to_add_for_a_free_energy_eV": {"for its H, against 0.05 bar of H₂": {"100 °C": 0.58, "250 °C": 0.78, "400 °C": 0.98}}}], "note_on_the_runs": "A run of rough relaxations has up to four, with the time of all and the steps of the longest.", "run_times": ["rough r²SCAN relaxations of a search, in our DFT code, 10 runs (156 to 158 atoms): 50 to 668 s each on 8 vCPUs (AMD EPYC).", "relaxations with a learned potential, and not DFT (158 atoms): 6 s on one shared H100.", "r²SCAN relaxation and single point, in our DFT code (158 atoms): 206 s on 8 vCPUs (AMD EPYC).", "single points in HSE06, DD-PBE0, HISS, with the search for lower states, in our DFT code, 2 runs (156 to 158 atoms): 43 to 52 s each on one H200.", "HSE06 relaxation and single point, in our DFT code, 2 runs (156 to 158 atoms): 23 to 31 s each on one H200.", "r²SCAN force constants by finite differences, in our DFT code (158 atoms): 391 s on 8 vCPUs (AMD EPYC).", "the molecule H₂ in each method, in our DFT code (2 atoms): 51 s on one H200.", "rough r²SCAN relaxations of a search, in our DFT code (156 atoms): 109 s on 4 vCPUs (Intel Xeon).", "r²SCAN relaxation and single point, in our DFT code (156 atoms): 14 s on one H200.", "single points in r²SCAN, HSE06, DD-PBE0, HISS, with the search for lower states, in our DFT code (156 atoms): 92 s on one H200.", "single points in HSE06, with the search for lower states, in our DFT code (156 atoms): 33 s on one H200."]}